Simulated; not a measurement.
{"formula": "BaZnAsF", "space_group": "P4/nmm", "property": "point defect", "of": {"defect": "F on As's site"}, "method": {"name": "r²SCAN supercell at one k-point, searched from several starting structures in PBEsol, relaxed in VASP, given its energies by single points in our DFT code, corrected for its size, and set against HSE06's band edges", "program": "VASP 6.6.1 for the supercells' structures, with our DFT code for their energies, our DFT code for the band edges and the permittivity, and pydefect 0.10.1 for the correction", "known_error": "This sort of defect wasn't checked systematically, but donors' levels deeper than 0.1 eV were 0.4 eV from measured ones on average, and anion vacancies' 0.6 eV; formation energies were 0.5 eV off for Schottky and Frenkel pairs, nearly all in halides, and a like calculation of neutral oxygen vacancies was 0.8 eV off. All those tests but the oxygen vacancies' had VASP's energies for the supercells, and not our DFT code's. The cells weren't relaxed again in our DFT code, which would usually change the energies only slightly. A capture's relaxation and emission peak are more sensitive to that."}, "notes": ["Charges from +2 to 0 were calculated, in a supercell of 48 atoms whose images lie 9.5 Å apart. There, at one mean-value k-point, away from Γ, VASP relaxed eleven defect structures with PBEsol, and then, with r²SCAN, the best at each charge that the defect held. A relaxation stops, often at its first step in the second functional, once it is predicted to gain under 4 meV more in the first or 8 meV in the second, and that gain is counted. One that runs out of steps may have up to 50 meV left. The size correction (after Kumagai and Oba) uses a static permittivity of 13.5 to 17.8 by axis.", "F₂ is taken as no richer than at 1000 K and 1 bar, and all else is at 0 K.", "Only the nearest neighbours are listed, so longer bonds may be left out."], "caution": "Some of these results are doubtful; see the notes after them.", "structure": {"origin_choice": 2, "cell": {"a": 4.234, "c": 9.566}, "sites": [["Ba", "2c", 0.25, 0.25, 0.3366], ["Zn", "2a", 0.75, 0.25, 0], ["As", "2c", 0.25, 0.25, 0.8455], ["F", "2b", 0.75, 0.25, 0.5]], "relaxed_in": "r²SCAN", "starting_structure": "a calculated one from the Materials Project"}, "values": {"host_band_gap_eV": 1.01, "stable_charges": [2, 0], "further_charges_may_be_stable": true, "transition_levels": [{"charges": "+2/0", "above_valence_band_eV": 0.51, "below_conduction_band_eV": 0.5}], "formation_energy_with_fermi_level_at_valence_band_top_eV": {"+2": 1.24, "+1": 1.88, "0": 2.25}, "formation_energy_with_fermi_level_in_mid_gap_eV": 2.25, "growth_for_these_energies": {"favours_the_defect": "most", "chemical_potentials_from_elements_at_0_K_eV": {"F": -4.63, "As": -0.55}, "in_equilibrium_with": ["elemental Zn", "solid BaF₂ from the Materials Project"]}, "opposite_growth": {"chemical_potentials_from_elements_at_0_K_eV": {"F": -5.1, "As": -0.19}, "in_equilibrium_with": ["solid BaZn₂As₂ from the Materials Project", "solid BaAs₂ from the Materials Project"], "adds_to_formation_energy_eV": 0.84}, "capture_of_a_carrier": {"charge_before": 1, "captures": "electron", "zero_phonon_line_eV": 0.64, "relaxation_energy_eV": 0.69, "mean_phonon_energy_meV": 13, "huang_rhys_factor": 51.7, "classical_barrier_to_nonradiative_capture_eV": 0.0, "emission_peak_if_radiative_eV": null, "emission_width_at_300_K_eV": null}}, "ground_state": {"method": "r²SCAN", "program": "our DFT code", "energy_above_hull_meV_per_atom": 0, "magnetic_order": "none"}, "notes_on_the_results": {"notes": ["Aligned by the mean electrostatic potential, HSE06's valence-band top lies 0.23 eV below r²SCAN's, and its conduction-band bottom 0.19 eV above r²SCAN's, whose gap is 0.59 eV with the supercell's settings. Unless it is said below, a deep level stays put while those edges move, so its depth changes by that edge's shift.", "The formation energies and levels are from single points in our DFT code with r²SCAN, at the same k-point, on the structures that VASP relaxed: the perfect cell's and the defect's at charges of +2, +1 and 0. The elements' energies are our DFT code's too, as the chemical potentials are. The structures, the spins, the orbitals that decide which states count and the relaxation that follows a capture are VASP's. So are r²SCAN's own gap and band edges above.", "The level (+2/0) takes more than one electron at once (negative U), and there the charge +1 lies 0.13 eV higher.", "At a charge of +2, it has 4 Ba at 2.86 to 2.98 Å and 4 F at 3.04 to 3.09 Å, where As had 4 Zn at 2.58 Å and 4 Ba at 3.46 Å (of which 4 Zn are now 3.68 to 3.76 Å away), and lies 1.2 Å off the site. At a charge of 0, it has 4 F at 2.83 Å and 5 Ba at 2.83 to 3.21 Å, where As had 4 Zn at 2.58 Å and 4 Ba at 3.46 Å (of which 4 Zn are now 3.69 to 3.77 Å away), and lies 1.7 Å off the site.", "At a charge of +1 the defect can capture an electron from the conduction-band bottom, which frees 0.64 eV. The atoms then move, and give 0.69 eV to phonons, which is more than that, so it gives off no light. Of that relaxation, 0.16 eV is the correction for the cell's size, mostly for the ions' polarisation beyond it. The motion and its forces are only those within the cell. By the forces that set off that motion, the phonons' mean energy is 13 meV, and so the Huang–Rhys factor is 52. The two states' parabolas cross 0.00 eV up, which is the classical barrier to capture without light. Any error in HSE06's gap passes into these energies. This capture is at the level (+1/0), 0.37 eV above the valence-band top and 0.64 eV below the conduction-band bottom. That isn't among the levels above, since the state at a charge of +1 misses being stable by 0.13 eV where it comes nearest. In that state, with one unpaired electron, it has 5 Ba at 2.84 to 3.38 Å and 4 F at 2.89 to 2.93 Å, where As had 4 Zn at 2.58 Å and 4 Ba at 3.46 Å (of which 4 Zn are now 3.76 to 3.86 Å away), and lies 1.5 Å off the site. Stiff modes rule the phonons' mean energy, so the Huang–Rhys factor is a lower bound. In our tests in GaN, this method's emission peaks were 0.15 to 0.9 eV too low.", "No run was made at a negative charge, since the search stops where PBEsol shows no level of the defect's own for more electrons, so such a state isn't ruled out.", "The remaining notes are on the crystal's structure and ground state.", "At its size, the gap in r²SCAN is typically 20 to 40% too narrow, by our tests, and can be under half the real one."]}, "run_times": {"this_property": ["Our DFT code, r²SCAN single point, 5 runs: from 8 s (8 atoms, 64 k-points) to 1.9 min (48 atoms, 1 k-point, spin-polarised, charged cell) on 4 vCPUs, summing to 3.5 min.", "Our DFT code, HSE06 single point (8 atoms, 147 k-points): 38 s on 16 vCPUs (AMD EPYC).", "Our DFT code, r²SCAN single point with band energies (8 atoms, 147 k-points, bands at 4 k-points): 7 s on 4 vCPUs (AMD EPYC).", "Our DFT code, r²SCAN DFPT Γ-point phonons, permittivity and Born charges with their ground state (8 atoms, 256 k-points, further k-points of its own for the field's response): 78 s on 16 vCPUs (AMD EPYC).", "pydefect, finite-size charge corrections, 12 runs: 2 to 3 s each on 4 vCPUs, summing to 26 s.", "Its runs, timed or not, include those on the perfect crystal, and any on an element, but not those behind its hull of competing phases."]}}